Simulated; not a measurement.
{"formula": "Ba3MgTa2O9", "space_group": "P-3m1", "property": "elastic stiffness", "method": {"name": "r²SCAN, from the stresses under strains of about 1% with the atoms relaxed, at 0 K", "program": "dft", "known_error": "In our tests of r²SCAN on semiconductors and insulators without moments, the bulk modulus was typically 6% from the measured one (167 crystals), and the shear modulus 4%, mostly too high (57)."}, "notes": ["The constants are the independent ones, in Voigt's notation, with x along a and y in the plane of a and b.", "The first three moduli are a polycrystal's, as Hill's means of Reuss's and Voigt's bounds, and they give the sound speeds and the Debye temperature. The hydrostatic bulk modulus is a single crystal's, in the limit of zero pressure. The minimum conductivity is Cahill's estimate of what vibrations alone would carry in the same solid fully disordered, at high temperature, and isn't the crystal's.", "An elastically stable crystal can still have unstable vibrations.", "The values leave out spin–orbit coupling.", "The remaining notes are on the crystal's structure and ground state.", "In a wide-gap oxide of Ti, V, Nb, Ta, Mo or W, the gap in r²SCAN is typically 0 to 15% below the measured edge of absorption, by our tests."], "structure": {"cell": {"a": 5.781, "c": 7.102}, "sites": [["Ba", "1a", 0, 0, 0], ["Ba", "2d", "1/3", "2/3", 0.3363], ["Mg", "1b", 0, 0, 0.5], ["Ta", "2d", "1/3", "2/3", 0.823], ["O", "3e", 0.5, 0, 0], ["O", "6i", 0.1719, 0.8281, 0.6752]], "relaxed_in": "r²SCAN", "starting_structure": "a measured one from the Crystallography Open Database"}, "values": {"bulk_modulus_GPa": 146, "shear_modulus_GPa": 90.5, "young_modulus_GPa": 225, "poisson_ratio": 0.24, "elastically_stable": true, "elastic_constants_GPa": {"C11": 275, "C12": 85.4, "C13": 75.9, "C33": 288, "C44": 81.9, "C14": 13.4}, "density_g_per_cm3": 7.61, "hydrostatic_bulk_modulus_GPa": 146, "bulk_modulus_bounds_GPa": [146, 146], "shear_modulus_bounds_GPa": [89.2, 91.8], "universal_anisotropy_index": 0.15, "bulk_over_shear_modulus": 1.61, "young_moduli_along_x_y_z_GPa": [235, 235, 256], "linear_compressibilities_along_x_y_z_per_TPa": [2.3, 2.3, 2.26], "longitudinal_sound_speed_km_per_s": 5.92, "transverse_sound_speed_km_per_s": 3.45, "mean_sound_speed_km_per_s": 3.83, "debye_temperature_K": 476, "minimum_lattice_thermal_conductivity_W_per_m_K": 1.2}, "measured": ["Measured: density 7.637 g/cm³ (hexagonal perovskite, ceramic, X-ray density).", "Measured: density 7.637 g/cm³ (perovskite, theoretical density from lattice constants)."], "ground_state": {"method": "r²SCAN", "program": "dft", "energy_above_hull_meV_per_atom": 0, "magnetic_order": "none"}, "run_times": {"this_property": ["r²SCAN relaxation in a fixed cell for the elastic constants, 5 runs (15 atoms, 100 k-points): from 10 s (3 steps) to 69 s (7 steps) on 16 vCPUs, summing to 3.4 min."]}}